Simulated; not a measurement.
{"material": "amorphous Sb₁₄Sn₁₀Te₇₆", "family": "infrared chalcogenide glasses", "design": {"base": "Te", "second": "Sn", "second_percent": 10, "third": "Sb", "third_percent": 14, "fourth": null, "fourth_percent": 0}, "nominal_atomic_percent": {"Sb": 14.0, "Sn": 10.0, "Te": 76.0}, "method": "One cell of this glass, which learned potentials quenched from the melt and DFT then relaxed. One cell's values scatter about the glass's. The melts were cooled under a load, which was chosen to bring six trial glasses near their measured densities. So fast a quench leaves more disorder than a real glass has, and the composition may really crystallise or unmix. VASP then calculated the cells in r²SCAN+rVV10 at one k-point, without spin. A cell counts as relaxed if no force is over 0.15 eV/Å. A learned potential proposes how the ions follow a strain or a field, and directions in which it slides are pinned. That can leave one cell's modulus a fifth too high. The moduli are Voigt's averages, an upper bound. Neighbours are counted within 0.4 Å of the sum of their covalent radii but not across four-membered rings, and their means are over the atoms. The mean bond length averages each kind of bond's median. The formation energy is from the elements' crystals and molecules, whose runs had their own cutoff and k-meshes, with no correction. The electrons' responses are plain r²SCAN's. The spectrum is of independent electrons on a finer mesh, with the empty bands raised by HSE06's shift. Tauc's line is fitted where α is 100,000 to 400,000 per cm. The index is at 1550 nm, from that spectrum alone. The index leaves out the defects' absorption, below the Tauc gap or under 0.25 eV in r²SCAN. A nearly gapless cell's index can be a fifth from the others'.", "check_against_measurements": {"summary": "Against measurements on chalcogenide films and glasses, this method's mean error, and its root-mean-square error in a change, were: density 3% low and 4% (32 cases, and 1 with no value); Young's modulus 14% low and 20% (32 cases); index 7% high and 11% (18 cases); dielectric constant κ 4% high and 24% (8 cases, and 2 with no value); Tauc gap 22% low and 29% (27 cases). Over amorphous materials of all sorts, they were 1% high and 2% for 50 bond lengths, and 1% high and 13% for 53 coordination numbers. Between like materials the Tauc gap did no better than predicting no change. There were too few cases to judge dielectric constant κ. No formation energy or thermal conductivity was compared.", "properties": {"density": {"bar": "met", "least_change_taken_as_resolved": "10%"}, "Young's modulus": {"bar": "missed, with an error in a change of 20%, against a bar of 13% and 44% for predicting no change", "least_change_taken_as_resolved": "22%"}, "refractive index": {"bar": "missed, with an error in a change of 11%, against a bar of 3.5% and 22% for predicting no change", "least_change_taken_as_resolved": "13%"}, "mean bond length": {"bar": "missed, with an error in a change of 2.7% among films, against a bar of 2% and 22% for predicting no change", "least_change_taken_as_resolved": "4%"}, "mean coordination number": {"bar": "missed, with an error in a change of 13% (15% among films), against a bar of 10% and 69% for predicting no change", "least_change_taken_as_resolved": "17%"}}, "failed": {"Tauc gap, between like materials": "an error in a change of 29%, against a bar of 9% and 24% for predicting no change"}}, "atoms_in_the_cell": {"Sb": 14, "Sn": 10, "Te": 76}, "density_g_per_cm3": 5.878, "youngs_modulus_gpa": 21.615, "mean_coordination": 2.68, "mean_bond_length_angstrom": 2.921, "formation_energy_ev_per_atom": 0.007, "refractive_index": 4.966, "bulk_modulus_gpa": 18.134, "shear_modulus_gpa": 8.305, "hse06_gap_between_levels_at_gamma_ev": 0.262, "failures": ["It gave no response to a field. Its gap in r²SCAN is under 0.25 eV, which is too narrow for a finite field."], "structure_from_the_learned_potential": {"cubic_cell_side_angstrom": 15.048, "positions_angstrom": {"Sb": [[1.19, 0.651, 2.828], [7.671, 4.923, 3.538], [13.53, 13.928, 14.724], [6.255, 7.377, 9.741], [9.184, 13.264, 14.095], [14.414, 13.366, 5.902], [4.222, 3.081, 2.011], [5.176, 12.623, 14.098], [14.758, 5.73, 6.479], [8.284, 12.848, 6.285], [7.016, 8.419, 5.624], [14.595, 9.605, 5.175], [13.895, 9.155, 9.238], [5.843, 1.068, 11.75]], "Sn": [[10.347, 8.641, 14.549], [4.736, 12.007, 8.169], [11.956, 11.857, 11.639], [11.167, 3.929, 6.317], [3.421, 4.737, 9.159], [10.884, 5.03, 12.43], [2.376, 7.929, 11.841], [10.988, 7.34, 4.274], [7.526, 9.147, 1.438], [3.066, 8.594, 7.368]], "Te": [[9.542, 1.604, 8.153], [3.938, 0.123, 2.009], [2.295, 11.589, 3.832], [3.714, 2.448, 12.987], [14.219, 14.6, 8.443], [5.853, 7.264, 2.921], [4.452, 6.12, 0.507], [1.27, 6.871, 9.179], [5.17, 3.668, 4.573], [9.067, 9.697, 4.111], [13.049, 8.84, 2.537], [9.635, 6.434, 1.717], [13.698, 1.074, 5.677], [1.501, 3.79, 3.007], [5.066, 14.608, 4.631], [0.746, 10.707, 7.799], [1.307, 2.823, 9.271], [1.469, 7.467, 4.852], [4.492, 5.77, 11.557], [11.964, 11.643, 5.675], [9.515, 13.624, 11.267], [9.12, 5.994, 6.23], [10.167, 8.973, 11.397], [14.755, 4.825, 10.973], [8.288, 12.703, 2.203], [11.814, 11.549, 14.593], [13.727, 14.256, 11.87], [8.563, 7.046, 12.777], [3.357, 9.855, 14.519], [12.725, 7.094, 13.653], [9.728, 2.69, 4.154], [4.97, 10.411, 5.625], [10.94, 0.637, 14.662], [10.683, 4.088, 0.616], [14.54, 9.869, 12.031], [5.743, 11.585, 1.813], [0.408, 7.643, 0.421], [11.379, 0.94, 11.538], [13.048, 4.948, 4.271], [4.422, 9.541, 10.042], [11.915, 11.364, 2.744], [7.707, 11.468, 8.774], [13.09, 1.702, 2.931], [4.575, 13.665, 11.103], [1.86, 14.158, 9.566], [1.688, 5.708, 13.889], [0.169, 12.884, 2.535], [5.827, 8.587, 13.865], [5.557, 2.601, 8.954], [5.188, 6.249, 7.32], [7.226, 11.032, 12.927], [8.524, 8.909, 8.049], [0.97, 12.284, 14.645], [3.012, 0.968, 7.831], [6.335, 14.463, 7.451], [13.208, 5.381, 0.766], [12.717, 8.021, 6.651], [11.234, 14.729, 2.329], [10.574, 14.375, 6.946], [13.165, 3.085, 12.629], [11.803, 11.072, 8.899], [12.887, 4.18, 8.746], [7.315, 3.023, 1.23], [7.711, 2.253, 6.1], [2.498, 13.608, 5.768], [2.606, 8.525, 1.929], [1.491, 11.765, 11.816], [1.746, 3.626, 5.785], [7.843, 4.23, 9.659], [8.834, 2.909, 11.916], [6.773, 14.989, 14.393], [0.531, 1.427, 0.14], [6.503, 4.657, 14.196], [11.285, 6.297, 9.779], [7.766, 15.029, 3.677], [2.331, 0.06, 13.561]]}}, "structure_relaxed_by_dft": {"cubic_cell_side_angstrom": 15.264, "positions_angstrom": {"Sb": [[1.192, 0.73, 2.743], [7.721, 4.85, 3.604], [13.772, 14.073, 14.75], [6.119, 7.575, 10.072], [9.333, 13.449, 14.358], [14.523, 13.878, 5.784], [4.231, 3.159, 2.187], [5.212, 12.567, 14.561], [14.89, 5.917, 6.577], [8.386, 13.038, 6.368], [7.025, 8.593, 5.723], [14.808, 9.826, 5.34], [14.308, 8.997, 9.414], [6.102, 0.725, 11.893]], "Sn": [[10.642, 8.632, 0.058], [5.421, 12.018, 8.719], [12.019, 12.589, 11.538], [11.269, 4.114, 6.349], [3.579, 4.676, 9.335], [11.064, 5.248, 12.586], [2.377, 7.881, 11.966], [11.136, 7.518, 4.407], [7.641, 9.39, 1.41], [3.029, 8.776, 7.46]], "Te": [[9.566, 1.581, 8.457], [4.1, 0.22, 2.038], [2.12, 11.796, 3.835], [4.153, 2.297, 13.204], [14.407, 14.765, 8.466], [6.025, 7.35, 2.835], [4.584, 6.273, 0.594], [1.367, 6.818, 9.277], [5.251, 3.731, 4.73], [8.986, 9.865, 4.114], [13.252, 8.932, 2.67], [9.854, 6.393, 1.851], [13.735, 1.297, 5.408], [1.553, 3.85, 3.242], [5.041, 14.788, 4.644], [0.755, 10.798, 7.937], [1.423, 2.811, 9.527], [1.412, 7.708, 4.92], [4.561, 5.73, 11.775], [12.069, 12.087, 5.401], [9.533, 13.939, 11.481], [9.17, 6.121, 6.28], [10.394, 9.027, 11.47], [14.966, 4.877, 10.883], [8.669, 13.031, 2.189], [12.227, 11.647, 14.178], [13.81, 14.796, 11.925], [8.871, 7.445, 13.273], [3.375, 9.917, 14.257], [12.922, 7.15, 14.016], [9.751, 2.608, 4.395], [5.052, 10.68, 6.04], [11.001, 0.51, 15.066], [10.929, 4.077, 0.708], [15.027, 9.53, 12.238], [5.683, 11.5, 1.915], [0.509, 7.788, 0.449], [11.365, 1.32, 11.778], [13.141, 5.148, 4.382], [4.177, 9.755, 10.321], [12.112, 11.467, 2.692], [8.268, 11.482, 8.937], [13.496, 1.441, 2.655], [4.475, 13.724, 11.254], [1.815, 14.357, 9.533], [1.683, 5.895, 14.039], [0.22, 13.155, 2.314], [6.02, 8.641, 13.873], [5.651, 2.571, 9.121], [5.26, 6.416, 7.622], [7.182, 11.123, 13.086], [8.664, 8.843, 8.059], [0.972, 12.482, 14.542], [3.13, 0.977, 7.952], [6.335, 14.527, 7.557], [13.45, 5.27, 0.746], [12.774, 8.353, 6.835], [11.083, 14.736, 2.435], [10.611, 14.71, 7.035], [13.287, 3.207, 12.778], [12.127, 10.989, 9.268], [13.041, 4.292, 8.717], [7.358, 2.993, 1.279], [7.774, 2.345, 6.421], [2.326, 13.855, 5.683], [2.784, 9.036, 1.591], [1.128, 11.892, 11.751], [1.576, 3.73, 6.052], [7.878, 4.312, 9.947], [8.799, 3.039, 12.227], [6.924, 15.019, 14.622], [0.745, 1.448, 15.257], [6.73, 4.911, 14.657], [11.546, 6.652, 9.98], [7.775, 15.105, 3.853], [2.551, 15.253, 13.713]]}}, "run_times": ["melt and quench on a learned NEP in LAMMPS, and an anneal on PET-MAD-S 1.6, 6 runs (100 atoms): 649 to 1,001 s each on 4 vCPUs (AMD EPYC, Intel Xeon).", "r²SCAN+rVV10 relaxation in VASP, 6 runs (100 atoms): 761 to 1,771 s each on 16 vCPUs (AMD EPYC, Intel Xeon).", "a step, with no result, 4 runs: 69 to 137 s each on 16 vCPUs (AMD EPYC, Intel Xeon).", "r²SCAN+rVV10 elastic constants in VASP, 6 runs (100 atoms): 914 to 1,877 s each on 16 vCPUs (AMD EPYC, Intel Xeon).", "HSE06 levels in VASP, 4 runs (100 atoms): 173 to 328 s each on 16 vCPUs (AMD EPYC, Intel Xeon).", "r²SCAN optical spectrum in VASP, 4 runs (100 atoms): 514 to 926 s each on 16 vCPUs (AMD EPYC, Intel Xeon)."]}